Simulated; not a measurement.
{"formula": "NdVO4", "space_group": "I4_1/amd", "property": "the gap and the moments in a hybrid functional", "method": {"name": "a hybrid functional, starting from the crystal as relaxed in r²SCAN", "program": "dft", "settings": {"hybrid": "r2SCAN0"}, "run_in": "r²SCAN0", "as_run": ["The DFT code calculated the crystal as relaxed in r²SCAN, with no atom moved, in r²SCAN0, which has 25% exact exchange at every range, with the rest of exchange and correlation from r²SCAN."], "in_general": "Bands and any moments are made self-consistent in the hybrid from the ground state's magnetic order, with atoms held and without spin–orbit coupling. The less a crystal screens, the more exact exchange it needs. In our tests against 125 nonmagnetic solids' measured gaps, HSE06 was mostly nearer where PBE0 gave under 5 eV, which averaged 0.5 too wide. PBE0 was nearer above. Beyond 6.5 eV both fell short. The DFT code gives the levels and the moments, and our own scripts find the band edges among them.", "caveats": ["The 4f electrons of Nd are held in the core, so these bands lack their levels, some of which may really lie inside a gap.", "Our PAW files hold the 4f electrons of Nd in the core, as those of a trivalent ion, so its 4f moments and levels are left out unless a method treats that shell by name."]}, "notes": ["The DFT code calculated the crystal as relaxed in r²SCAN, with no atom moved, in r²SCAN0, which has 25% exact exchange at every range, with the rest of exchange and correlation from r²SCAN.", "The 4f electrons of Nd are held in the core, so these bands lack their levels, some of which may really lie inside a gap."], "values": {"band_gap_by_r²SCAN0_in_eV": 5.57}, "structure": {"origin_choice": 2, "cell": {"a": 7.362, "c": 6.437}, "sites": [["Nd", "4a", 0, 0.75, 0.125], ["V", "4b", 0, 0.25, 0.375], ["O", "16h", 0, 0.0708, 0.2062]], "relaxed_in": "r²SCAN", "starting_structure": "a measured one from the Crystallography Open Database"}, "notes_on_the_results": {"notes": ["Band gap (r²SCAN0): 5.57 eV, direct, at Γ. r²SCAN's own gap is 3.38 eV, and direct."]}, "run_times": {"this_calculation": ["r²SCAN0 single point with band energies (12 atoms, 3×3×3 k-mesh, bands at 5 k-points): 22 s on 16 vCPUs (AMD EPYC)."]}}